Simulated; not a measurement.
{"fragment": "Al(acac)Cl", "formula": "AlC5H7O2Cl", "abbreviations": {"acac": "acetylacetonate, C5H7O2"}, "face": "RuAl(100)", "about": "Part of a network of reactions for the thermal atomic layer deposition of RuAl on itself. The slab was cut from the crystal at rev-vdW-DF2's lattice (a = 2.993 Å), and is 8.8 Å thick, with its lowest 57% of atoms held and Al outermost. In rev-vdW-DF2 it had the lowest surface energy of 8 endings of 5 low-index faces that aren't polar, each in its smallest cell, at chemical potentials midway between those of the film's equilibria with its two neighbouring solids. In rev-vdW-DF2's tests of this slab with Cl, CO and an adatom, a finer k-mesh than the energies' moved an energy of adsorption by up to 0.02 eV (0.9%), a wider cell (where the site was the same) by 0.02 eV (0.9%), and more held layers by 0.02 eV (1.2%), where the percentages are of those energies' mean size.", "method": "Plane-wave PAW DFT. rev-vdW-DF2 made the structures and vibrations, from starts that learned potentials proposed, and r²SCAN+rVV10, optB88-vdW and RPBE are single points on those structures. optB88-vdW is close kin to rev-vdW-DF2, so their agreement shows little, and RPBE has no dispersion, so it binds large fragments too weakly. A star marks what is adsorbed. Each fragment is alone in its cell on a clean face, where a film that grows is crowded and rough. Energies are electronic, with no zero-point energy unless they say so. The slab is Al48Ru36, with its lowest 48 atoms held, in a cell of 1.07 nm² by 25 Å, with a dipole correction. Its k-mesh is 2×2 shifted for structures and 3×3 for energies, which are extrapolated from a Gaussian smearing of 0.2 eV. Each energy had a search for lower electronic states. rev-vdW-DF2's also tested for a magnet, and the other methods have spin only where it found one. Free molecules and solids were relaxed in rev-vdW-DF2 too, in cells and meshes of their own, and each method has one cutoff for them and the slab. Atoms count as bonded within 1.22 times the sum of their covalent radii plus 0.1 Å, and hollows of different stacking aren't told apart. Wavenumbers are with the slab held still, so by the reduced mass the stretch of a bond to one of its atoms is too low, by up to about half where that atom is much the lighter.", "search": "The learned potential PET-MAD relaxed 112 starts, which were made by docking it at random sites. It then tried 96 changes to the lowest. Another learned potential relaxed 144 more starts. DFT relaxed 3 of the proposed structures.", "known_errors": ["Against 9 binding energies of H, O and small molecules on Ru, Rh and Ir, derived from measurements, the mean absolute error was 0.33 eV (29% of the mean size) in rev-vdW-DF2, 0.49 (43%) in r²SCAN+rVV10, 0.33 (29%) in optB88-vdW and 0.29 (25%) in RPBE. In rev-vdW-DF2, all of them were too strong. RPBE's error is mostly that of NH₃ and two alkanes, which it binds too weakly or not at all. In rev-vdW-DF2, 7 differences between them of over 0.2 eV (0.61 on average) were 25% off, and 100% had the right sign. So rev-vdW-DF2 missed our pass mark (0.2 eV and 25%, with differences under 50% off and 85% right in sign). Trends between faces are barely tested. No measured case had a halogen, a precursor or a large ligand, or was on Mo or a compound.", "In all 26 whole reactions that were checked against tabulated enthalpies (of metal halides, carbonyls and RuO₄), all four methods put the way from the gaseous precursor to the film too far uphill, by a mean 1.6 to 1.9 eV a molecule (47% to 57% of the mean size). Their spread doesn't show this error, and how it's shared among the steps is unknown.", "A random 75 early fragments were searched again, about three times as hard and from another seed. In rev-vdW-DF2 that found a state over 0.1 eV lower (3% of a mean formation energy) in 6 of them, by at most 0.8 eV. The larger ones among them had had about 50 to 65 starts on PET-MAD, where later ones have 112."], "first_starts_that_became_something_else_on_PET-MAD": {"Al(acac)* + Cl*": 8, "Al(cyclo[C(CH3)(O)C(CH3)(O)CH])Cl*": 5, "Al(cyclo[C(CH3)(O)C(CH3)(O)CH])* + Cl*": 1, "Al(CH3C(O)CC(CH3)O)Cl* + H*": 1}, "formation_energy_eV": {"reaction": "Al(solid) + 5 CH4(g) + 2 H2O(g) + HCl(g) → Al(acac)Cl* + 9 H2(g)", "rev-vdW-DF2": 0.1, "r²SCAN+rVV10": 0.63, "optB88-vdW": -0.39, "RPBE": 2.63, "range": "3.02 eV, 322% of their mean size (1.02 eV without RPBE)", "signs": "differ"}, "in_rev-vdW-DF2": {"bonded": "Al to 4 Al and 1 Ru; O to 1 Al (×2); C to 1 Al", "bonds_to_the_slab_Å": {"Al1–Al(s)": [2.58, 2.65, 3.07, 3.17], "Al1–Ru(s)": [2.62], "O7–Al(s)": [1.92], "C10–Al(s)": [2.2], "O15–Al(s)": [1.86]}, "own_bonds_Å": {"C2–C6": 1.49, "Al1–O7": 1.86, "C6–O7": 1.41, "C6–C8": 1.36, "C8–C10": 1.47, "C10–C11": 1.52, "Al1–O15": 1.85, "C10–O15": 1.5, "Al1–Cl16": 2.15}, "bader_charge_e": -1.19, "bader_charges_e": {"Al1": 2.21, "C2": 0.04, "C6": 0.37, "O7": -1.45, "C8": -0.06, "C10": -0.09, "C11": 0.04, "O15": -1.43, "Cl16": -0.83}, "work_function_eV": {"clean": 3.36, "with_it": 3.8}, "d_band_centre_of_the_bonded_atoms_when_clean_eV": -1.24, "largest_move_of_a_slab_atom_Å": 0.44, "poses_and_their_eV_above_it_on_the_structures_mesh": [["Al to 4 Al and 1 Ru; O to 1 Al (×2); C to 1 Al", 0.0], ["C to 1 Al (×2); O to 1 Al (×2)", 0.35]], "structure_Å": "Al1 0.00 0.00 1.75; C2 0.82 -3.75 3.29; H3 0.28 -4.42 2.59; H4 1.69 -4.28 3.69; H5 0.13 -3.52 4.11; C6 1.22 -2.48 2.60; O7 0.14 -1.84 1.99; C8 2.47 -1.93 2.65; H9 3.22 -2.53 3.17; C10 2.96 -0.64 2.13; C11 3.87 0.07 3.12; H12 4.27 1.00 2.67; H13 3.34 0.34 4.05; H14 4.73 -0.57 3.38; O15 1.82 0.30 1.85; Cl16 -1.08 0.94 3.35; Ru(s) -0.46 0.19 -0.82; Al(s) -2.67 -0.23 0.06; Al(s) -0.92 2.39 0.07; Al(s) 1.81 0.68 0.03; Al(s) -0.04 -2.06 0.09; Al(s) 3.96 -1.01 0.21"}, "run_times": ["a search for a fragment's poses with the learned potential PET-MAD (100 atoms): 1,048 s on 16 vCPUs (AMD EPYC).", "relaxations with a learned potential, and not DFT (100 atoms): 14 s on one shared H100.", "rev-vdW-DF2 relaxation of a slab, 4 runs (84 to 100 atoms): 28 to 123 s each on 16 vCPUs (AMD EPYC).", "rev-vdW-DF2 single point on a slab, with a search for lower electronic states, 3 runs (84 to 100 atoms): 19 to 338 s each on 16 vCPUs (AMD EPYC).", "r²SCAN+rVV10 single point on a slab, with a search for lower electronic states, 2 runs (84 to 100 atoms): 89 to 138 s each on 16 vCPUs (AMD EPYC).", "optB88-vdW single point on a slab, with a search for lower electronic states, 2 runs (84 to 100 atoms): 33 to 42 s each on 16 vCPUs (AMD EPYC).", "RPBE single point on a slab, with a search for lower electronic states, 2 runs (84 to 100 atoms): 21 to 49 s each on 16 vCPUs (AMD EPYC).", "rev-vdW-DF2 force constants of an adsorbate by finite differences in the DFT code, 3 runs (100 atoms): 435 to 775 s each on 16 vCPUs (AMD EPYC)."]}